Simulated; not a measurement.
{"formula": "MgFeSnF6", "space_group": "C2", "property": "electric field gradients and quadrupole couplings", "method": {"name": "r²SCAN+U (U = 2.5 eV on Fe)", "program": "dft", "known_error": "In our tests on 74 crystals, none a known magnet or with a U, 83 quadrupole couplings lay typically 10% from the measured ones, but small ones can be far off, and in four salts with nearly degenerate d orbitals Fe's Mössbauer splittings were mostly 1.6 to 3 times too large."}, "notes": ["The gradients are for atoms at rest. Vzz is the tensor's principal value of largest size. A coupling is the size of eQVzz/h, for the isotope's tabulated quadrupole moment Q (Stone, IAEA, INDC(NDS)-0833, 2021). A site's number counts its element's sites in the structure's order.", "Spin–orbit coupling is left out, which can move the gradients at and beside Sn. In our tests it moved some heavy elements' by next to nothing, and Bi's in Bi₂Se₃ by over half.", "The gradients are those of the magnetic state, whose order, uneven filling of the orbitals or slight distortion can give a site a gradient or an asymmetry that the structure's symmetry forbids. Where it makes a site's atoms differ, the largest is given. An NQR line leaves out the hyperfine field of that order, which would split it.", "The remaining notes are on the crystal's structure and ground state.", "In our tests on five chlorides and bromides, the gap in r²SCAN with a U was up to 1.5 eV too narrow. We have tested no fluoride, whose gap may be several eV too narrow.", "r²SCAN+U can choose the wrong magnetic order, or give one to a crystal that really has none."], "caution": "Some of these results are doubtful; see the notes after them.", "values": {"sites": {"Mg": {"Vzz_1e21_V_per_m2": 0.72, "asymmetry": 0.38, "Vzz_axis": "at 78° to its shortest bond (to F)", "isotope": "25Mg", "quadrupole_coupling_size_MHz": 3.46, "highest_NQR_line_MHz": 1.01}, "Fe": {"Vzz_1e21_V_per_m2": 15.7, "asymmetry": 0.1}, "Sn": {"Vzz_1e21_V_per_m2": 1.52, "asymmetry": 0.35}, "F1": {"Vzz_1e21_V_per_m2": -4.36, "asymmetry": 0.75}, "F2": {"Vzz_1e21_V_per_m2": -4.47, "asymmetry": 0.67}, "F3": {"Vzz_1e21_V_per_m2": -5.61, "asymmetry": 0.84}}}, "structure": {"cell": {"a": 5.291, "b": 9.518, "c": 5.058, "beta": 90.66}, "sites": [["Mg", "2a", 0, 0, 0], ["Fe", "2a", 0, 0.6723, 0], ["Sn", "2b", 0, 0.3463, 0.5], ["F", "4c", 0.1392, 0.8454, 0.7853], ["F", "4c", 0.1816, 0.1454, 0.798], ["F", "4c", 0.1842, 0.5092, 0.7716]], "relaxed_in": "r²SCAN+U (U = 2.5 eV on Fe)", "starting_structure": "a calculated one from the Alexandria database"}, "ground_state": {"method": "r²SCAN+U", "program": "dft", "energy_above_hull_meV_per_atom": 68, "magnetic_order": "ferromagnetic", "kind_of_order_is_decided_in_this_method": false}, "notes_on_the_results": {"notes": ["Where the asymmetry is near 1, Vzz's sign and axis say little.", "The remaining notes are on the crystal's structure and ground state.", "The magnetic order is undecided, since the lowest states are too close to rank with confidence.", "The gap depends on the order: in r²SCAN+U and on the same k-points, another state, with opposed spins and no net moment, has a gap that is 0.09 eV wider.", "The electrons with a U may settle in several states, and this is the lowest that a search found in this cell."]}, "run_times": {"this_property": ["r²SCAN+U single point with electric field gradients (9 atoms, 320 k-points, spin-polarised): 40 s on 16 vCPUs (AMD EPYC)."]}}